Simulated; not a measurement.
{"formula": "Sr3NiSn3", "space_group": "C2/m", "property": "electric field gradients and quadrupole couplings", "method": {"name": "r²SCAN", "program": "our DFT code", "known_error": "In our tests on 74 crystals, 83 quadrupole couplings of various elements lay typically 10% from the measured ones, and within 25% four times in five, though small ones can be far off."}, "notes": ["The gradients are for atoms at rest. Vzz is the tensor's principal value of largest size. A coupling is the size of eQVzz/h, for the isotope's tabulated quadrupole moment Q (Stone, IAEA, INDC(NDS)-0833, 2021). A site's number counts its element's sites in the structure's order.", "Spin–orbit coupling is left out, which can move the gradients at and beside Sn. In our tests it moved some heavy elements' by next to nothing, and Bi's in Bi₂Se₃ by over half.", "The gradient at Ni is less sure than the known error says. In our repeats of gradients over 0.3 × 10²¹ V/m² that passed our other checks, our DFT code's and VASP's sizes differed by over a quarter at 17 of 48 sites of Ni and 12 of 44 of Ir, against 4% of all others."], "caution": "Some of these results are doubtful; see the notes after them.", "structure": {"cell": {"a": 11.91, "b": 4.77, "c": 15.721, "beta": 110.44}, "sites": [["Sr", "4i", 0.0237, 0, 0.3882], ["Sr", "4i", 0.0977, 0, 0.9176], ["Sr", "4i", 0.2464, 0, 0.2361], ["Ni", "4i", 0.2588, 0, 0.6004], ["Sn", "4i", 0.3335, 0, 0.4591], ["Sn", "4i", 0.3876, 0, 0.921], ["Sn", "4i", 0.4511, 0, 0.753]], "relaxed_in": "r²SCAN", "starting_structure": "a calculated one from the Alexandria database"}, "values": {"sites": {"Sr1": {"Vzz_1e21_V_per_m2": 1.64, "asymmetry": 0.74, "isotope": "87Sr", "quadrupole_coupling_size_MHz": 12.1, "highest_NQR_line_MHz": 1.92}, "Sr2": {"Vzz_1e21_V_per_m2": -1.32, "asymmetry": 0.99, "isotope": "87Sr", "quadrupole_coupling_size_MHz": 9.71, "highest_NQR_line_MHz": 1.48}, "Sr3": {"Vzz_1e21_V_per_m2": -2.19, "asymmetry": 0.51, "isotope": "87Sr", "quadrupole_coupling_size_MHz": 16.1, "highest_NQR_line_MHz": 2.63}, "Ni": {"Vzz_1e21_V_per_m2": 1.57, "asymmetry": 0.18, "Vzz_axis": "towards a neighbouring Sn", "isotope": "61Ni", "quadrupole_coupling_size_MHz": 6.15, "highest_NQR_line_MHz": 3.09}, "Sn1": {"Vzz_1e21_V_per_m2": 15.5, "asymmetry": 0.34}, "Sn2": {"Vzz_1e21_V_per_m2": -17.0, "asymmetry": 0.92}, "Sn3": {"Vzz_1e21_V_per_m2": 19.0, "asymmetry": 0.14}}}, "ground_state": {"method": "r²SCAN", "program": "our DFT code", "energy_above_hull_meV_per_atom": 66, "magnetic_order": "none"}, "notes_on_the_results": {"notes": ["By Löwdin's projections, Ni's d orbitals hold 8.92 electrons, and dxy + dx²−y² − (dxz + dyz)/2 − dz² is −0.02, with z along the axis of Vzz. These counts move charge from anions to cations, so they compare only between sites with like neighbours, and to about 0.03 electron. A positive imbalance makes Vzz more positive, but uneven p orbitals, which aren't counted, often outweigh it.", "At Sr1, Sr2, Sr3, Sn1, Sn2 and Sn3, a coarser mesh of k-points may change the gradient by up to a quarter, or by 0.04 × 10²¹ V/m² where it is small.", "Where the asymmetry is near 1, Vzz's sign and axis say little."]}, "run_times": {"this_property": ["Our DFT code, r²SCAN single point with electric field gradients, 2 runs (14 atoms): 22 s (288 k-points) and 37 s (540 k-points) on 16 vCPUs (AMD EPYC).", "Our DFT code, r²SCAN single point (14 atoms, 288 k-points): 30 s on 16 vCPUs (AMD EPYC).", "Together these used 24 vCPU-minutes."]}}